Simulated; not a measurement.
{"formula": "Sc4IrCu3", "space_group": "R-3m", "property": "relaxed structure and formation energy", "method": {"name": "r²SCAN", "program": "dft", "known_error": "On alloys and other crystals with few anions or none in our tests, it missed measured formation enthalpies by 0.05 eV per atom and volumes by 1.5% on average. Its competing phases and elements may have used one too. Put on one zero, their energies agreed within 0.13 meV per atom in nine of ten, but about one magnetic run in fifty ended in another state."}, "notes": ["A learned potential took the relaxation's first steps, and DFT finished it. No distortion of lower symmetry was looked for, except any that an order of spins or orbitals brings, so the crystal may be unstable against one.", "The values with spin–orbit coupling rest on a further run, with no atom moved. All the others leave it out.", "The hull is built from a list of measured and predicted phases of these elements, in the same method. Most of those were relaxed by a learned potential and then loosely by DFT, which in a few left the potential's cell as it was.", "In our tests the cohesive energies of 22 transition metals missed by 0.4 eV per atom on average, and a compound carries its elements' errors in proportion.", "The states at the Fermi level are averaged over about 0.1 eV.", "A label such as Sc1 counts that element's sites, in the structure's order.", "The formation energy is relative to hcp Sc (ferromagnetic in r²SCAN, unlike the real metal; the moments lower it by about 40 meV per atom), fcc Ir and fcc Cu."], "caution": "Some of these results are doubtful; see the notes after them.", "structure": {"cell": {"a": 4.566, "c": 22.402}, "sites": [["Sc", "6c", 0, 0, 0.1238], ["Sc", "6c", 0, 0, 0.3741], ["Ir", "3a", 0, 0, 0], ["Cu", "3b", 0, 0, 0.5], ["Cu", "6c", 0, 0, 0.2503]], "relaxed_in": "r²SCAN", "before_relaxation": {"source": "a guess, made by putting other elements into another crystal's structure, and relaxing or resizing it with learned potentials", "space_group": "R-3m", "cell": {"a": 4.568, "c": 22.467}, "sites": [["Sc", "6c", 0, 0, 0.1232], ["Sc", "6c", 0, 0, 0.3734], ["Ir", "3a", 0, 0, 0], ["Cu", "3b", 0, 0, 0.5], ["Cu", "6c", 0, 0, 0.2493]]}}, "values": {"formation_energy_eV_per_atom": -0.511, "energy_above_hull_meV_per_atom": 0, "cohesive_energy_eV_per_atom": 4.88, "band_gap_eV": 0.0, "states_at_fermi_level_per_eV_per_atom": 0.7, "unenhanced_sommerfeld_coefficient_mJ_per_K2_per_mol_of_atoms": 1.66, "density_g_per_cm3": 6.93, "volume_Å3_per_atom": 16.85, "magnetic_order": "none", "formation_energy_with_spin_orbit_eV_per_atom": -0.509, "band_gap_with_spin_orbit_eV": 0.0, "states_at_fermi_level_with_spin_orbit_per_eV_per_atom": 0.68, "dimensions_of_bonding": 3, "is_polar": false, "nearest_neighbours_Å": {"Sc–Cu": 2.77, "Sc–Ir": 2.77}, "neighbours": {"Sc1": "1 Ir at 2.77 Å, 7 Cu (3 at 2.79, 3 at 2.81 and 1 at 2.84 Å) and 6 Sc (3 at 3.23 and 3 at 3.26 Å)", "Sc2": "5 Cu (1 at 2.77, 3 at 2.80 and 1 at 2.82 Å), 3 Ir at 2.79 Å and 6 Sc (3 at 3.21 and 3 at 3.23 Å)", "Ir": "8 Sc (2 at 2.77 and 6 at 2.79 Å) and 6 Cu at 3.23 Å", "Cu1": "8 Sc (6 at 2.81 and 2 at 2.82 Å) and 6 Cu at 3.23 Å", "Cu2": "8 Sc at 2.77 to 2.84 Å, 3 Ir at 3.23 Å and 3 Cu at 3.23 Å"}, "lowest_mixture_of_other_formulas": [{"formula": "Sc3IrCu2", "space_group": "P-3m1", "share_of_atoms": 0.75, "formation_energy_eV_per_atom": -0.589, "structure_is_from": "Alexandria"}, {"formula": "ScCu", "space_group": "Pm-3m", "share_of_atoms": 0.25, "formation_energy_eV_per_atom": -0.27, "structure_is_from": "the Materials Project"}], "energy_above_that_mixture_meV_per_atom": -2}, "notes_on_the_results": {"notes": ["Learned potentials relaxed some other structures of this formula and put them higher, and DFT didn't calculate them, so one may still be lower. The nearest is in space group P4/mmm, and is estimated to lie about 10 meV per atom higher.", "The relaxed crystal is itself among the listed phases, one built by analogy with a form of Sc₄Cu₃Ga.", "No lower state came from starting with parallel or opposed spins."]}, "run_times": {"relaxation_and_ground_state": ["The learned potential PET-MAD, first guess at the structure, which DFT may not use (8 atoms): 14 s on 4 vCPUs (AMD EPYC).", "r²SCAN single point, 11 runs: from 8 s (8 atoms, 64 k-points, spin-polarised) to 32 s (16 atoms, 128 k-points, spin-polarised, light settings) on 4 vCPUs (AMD EPYC), summing to 3.0 min.", "r²SCAN relaxation (8 atoms, 256 k-points, 5 steps): 17 s on 4 vCPUs (AMD EPYC).", "r²SCAN single point with band energies (8 atoms, 392 k-points, bands at 180 k-points): 12 s on 16 vCPUs (AMD EPYC).", "r²SCAN single point with density of states (8 atoms, 196 k-points, 1,568-point k-mesh for the density of states): 17 s on 4 vCPUs (AMD EPYC).", "r²SCAN+SOC single point with density of states (8 atoms, 196 k-points, 1,568-point k-mesh for the density of states): 18 s on 16 vCPUs (AMD EPYC).", "Together these used 23 vCPU-minutes."]}}